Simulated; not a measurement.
{"formula": "Zr3Cu2", "space_group": "I4/mmm", "property": "relaxed structure and formation energy", "method": {"name": "r²SCAN", "program": "dft", "known_error": "On alloys and other crystals with few anions or none in our tests, it missed measured formation enthalpies by 0.05 eV per atom and volumes by 1.5% on average. Its competing phases and elements may have used any of our builds. Put on one zero, their energies agreed within 0.13 meV per atom in nine of ten, but about one magnetic run in fifty ended in another state."}, "notes": ["A learned potential took the relaxation's first steps, and DFT finished it. No distortion of lower symmetry was looked for, except any that an order of spins or orbitals brings, so the crystal may be unstable against one.", "The hull is built from a list of measured and predicted phases of these elements, in the same method. Most of those were relaxed by a learned potential and then loosely by DFT, which in a few left the potential's cell as it was.", "In our tests the cohesive energies of 22 transition metals missed by 0.4 eV per atom on average, and a compound carries its elements' errors in proportion.", "The states at the Fermi level are averaged over about 0.1 eV.", "A label such as Zr1 counts that element's sites, in the structure's order.", "The formation energy is relative to ω-Zr (lower in r²SCAN than its usual form) and fcc Cu.", "Our list of phases has no other structure of this formula, so none was compared."], "values": {"formation_energy_eV_per_atom": -0.079, "energy_above_hull_meV_per_atom": 64, "cohesive_energy_eV_per_atom": 5.05, "band_gap_eV": 0.0, "states_at_fermi_level_per_eV_per_atom": 0.72, "unenhanced_sommerfeld_coefficient_mJ_per_K2_per_mol_of_atoms": 1.69, "density_g_per_cm3": 7.21, "volume_Å3_per_atom": 18.46, "magnetic_order": "none", "dimensions_of_bonding": 3, "is_polar": false, "nearest_neighbours_Å": {"Cu–Cu": 2.61, "Zr–Cu": 2.77, "Zr–Zr": 3.15}, "neighbours": {"Zr1": "12 Zr (8 at 3.15 and 4 at 3.27 Å)", "Zr2": "5 Cu (1 at 2.77 and 4 at 2.80 Å) and 8 Zr (4 at 3.15 and 4 at 3.27 Å)", "Cu": "4 Cu at 2.61 Å and 5 Zr (1 at 2.77 and 4 at 2.80 Å)"}, "lowest_mixture_of_other_formulas": [{"formula": "Zr2Cu", "space_group": "I4/mmm", "share_of_atoms": 0.739, "formation_energy_eV_per_atom": -0.128, "structure_is_from": "the Materials Project"}, {"formula": "Zr7Cu10", "space_group": "Cmce", "share_of_atoms": 0.262, "formation_energy_eV_per_atom": -0.183, "structure_is_from": "the Materials Project"}], "energy_above_that_mixture_meV_per_atom": 64}, "structure": {"cell": {"a": 3.269, "c": 17.27}, "sites": [["Zr", "2a", 0, 0, 0], ["Zr", "4e", 0, 0, 0.3758], ["Cu", "4e", 0, 0, 0.2152]], "relaxed_in": "r²SCAN", "before_relaxation": {"source": "a calculated one from the Alexandria database", "space_group": "I4/mmm", "cell": {"a": 3.278, "c": 17.393}, "sites": [["Zr", "2a", 0, 0, 0], ["Zr", "4e", 0, 0, 0.3774], ["Cu", "4e", 0, 0, 0.2149]]}}, "notes_on_the_results": {"notes": ["The relaxed crystal is itself among the listed phases, one from Alexandria.", "No lower state came from starting with parallel or opposed spins."]}, "run_times": {"relaxation_and_ground_state": ["The learned potential PET-MAD, first guess at the structure, which DFT may not use (5 atoms): 8 s on 4 vCPUs (AMD EPYC).", "r²SCAN single point, 12 runs: from 4 s (5 atoms, 324 k-points, light settings) to 25 s (10 atoms, 200 k-points, spin-polarised, light settings) on 4 vCPUs (AMD EPYC), summing to 2.3 min.", "r²SCAN relaxation (5 atoms, 512 k-points, 6 steps): 16 s on 4 vCPUs (AMD EPYC).", "r²SCAN single point with band energies (5 atoms, 576 k-points, bands at 218 k-points): 15 s on 4 vCPUs (AMD EPYC).", "Together these used 12 vCPU-minutes."]}}